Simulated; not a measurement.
{"formula": "Sb2S3", "space_group": "Pnma", "property": "core-level shift in X-ray photoemission", "of": {"line": "S 2p", "reference": "2H-TaS₂, in space group 194"}, "method": {"name": "r²SCAN without spin–orbit coupling, with a core electron taken out of one atom in a supercell of 60 atoms, and the valence electrons relaxed (ΔSCF). Our own script subtracts the reference crystal's result", "program": "VASP 6.6.1, with our DFT code and pydefect 0.10.1 for a charged supercell's images", "known_error": "In our tests on 31 lines of mostly covalent crystals with a gap and no oxygen or halogen, it missed the measured shifts by 0.3 eV on average, usually too high, and by about 0.9 in diamond, AlN and ZnS, while in ionic oxides most shifts were about 1 eV too high."}, "notes": ["The hole leaves the supercell charged. The screening part includes a correction of +0.16 eV for its periodic images, with the electrons' permittivity of 7.7 to 13.6 that our DFT code gives in r²SCAN.", "Counted from the valence band's top, as the known error's measurements of such crystals are too, a shift tells as much of that top as of the atom's charge. Counted from the Fermi level, as most spectra are, the line would lie higher by up to that top's real distance from the conduction band. The top is r²SCAN's, whose error differs between kinds of state, so a small shift between two crystals with unlike tops may be the functional's.", "The sites of S are numbered as the structure lists them, and a value without a site is the mean over its atoms.", "A positive shift is a higher binding energy than the reference's. The initial-state part is from the level's depth in the ground state, and the screening part is positive where the hole is screened less well than in the reference. Satellites, vibrations and surfaces are left out.", "The level's depth is from the crystal's own cell, and the screening part from two runs of the supercell with the same settings, with the hole and without. There the hole's atom is a species of its own, and the others may have softer PAW files.", "The reference was calculated at its measured structure.", "The remaining notes are on the crystal's structure and ground state.", "The gap in r²SCAN+rVV10 is typically 20 to 30% too narrow, by our tests."], "caution": "The crystal's structure or ground state is in some doubt; see the notes after the results.", "structure": {"cell": {"a": 11.479, "b": 3.842, "c": 11.215}, "sites": [["Sb", "4c", 0.0289, 0.25, 0.1732], ["Sb", "4c", 0.3526, 0.25, 0.965], ["S", "4c", 0.0496, 0.25, 0.6223], ["S", "4c", 0.2045, 0.25, 0.3091], ["S", "4c", 0.376, 0.25, 0.5608]], "relaxed_in": "r²SCAN+rVV10", "starting_structure": "a calculated one from the Materials Project"}, "values": {"binding_energy_from_the_valence_band_top_eV": 160.73, "binding_energy_shift_eV": -0.08, "initial_state_part_eV": -0.1, "screening_part_eV": 0.01, "binding_energy_from_the_valence_band_top_by_site_eV": {"S1": 160.73, "S2": 160.75, "S3": 160.69}, "binding_energy_shift_by_site_eV": {"S1": -0.08, "S2": -0.06, "S3": -0.12}, "initial_state_part_by_site_eV": {"S1": -0.1, "S2": -0.04, "S3": -0.15}, "screening_part_by_site_eV": {"S1": 0.02, "S2": -0.02, "S3": 0.03}, "counted_from": "the valence band's top", "reference_counted_from": "the Fermi level"}, "ground_state": {"method": "r²SCAN+rVV10", "program": "our DFT code", "energy_above_hull_meV_per_atom": 0, "magnetic_order": "none"}, "notes_on_the_results": {"notes": ["The remaining notes are on the crystal's structure and ground state.", "The crystal's relaxation began in space group Pmn2_1 with 20 atoms in the primitive cell, and ended within 0.03 Å of the higher symmetry of space group Pnma.", "Only estimates put some other structures of this formula higher, so one may still be lower. They rest partly on a stored DFT result in ABINIT's r²SCAN, shifted by a fit to the scale of our DFT code's r²SCAN+rVV10, and partly on a structure that a learned potential relaxed, and DFT didn't."]}, "run_times": {"this_property": ["Our DFT code, r²SCAN DFPT permittivity and Born charges with their ground state (20 atoms, 40 k-points, further k-points of its own for the field's response): 84 s on 16 vCPUs (AMD EPYC).", "pydefect, image-charge correction: 2 s on 4 vCPUs (AMD EPYC).", "Its runs, timed or not, include those on its reference."]}}